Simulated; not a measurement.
{"formula": "CeP5", "space_group": "P2_1/m", "property": "altermagnetism and spin splitting", "method": {"name": "r²SCAN", "program": "dft", "known_error": "Its classing of a given order agreed with a second analysis for all 137 antiferromagnets in our tests, so it is as sure as the calculated order and structure."}, "notes": ["These values belong to the calculated collinear order, which may well not be the real one, and another order would have others.", "The remaining notes are on the crystal's structure and ground state.", "The measured crystal that matches it was made under high pressure, and may be only metastable at normal pressure.", "r²SCAN leaves the 4f electron of trivalent Ce at the Fermi level, which can make an insulator a metal. A partly filled 4f shell has several states in r²SCAN, and a calculation can end in one that is up to 0.1 eV per atom above the lowest.", "In our tests on intermetallic compounds and pnictides of trivalent Ce, HSE06 closed so narrow a gap in about half, and widened it in most others. So the gap in r²SCAN can be too wide as well as too narrow, and the crystal may be a metal.", "r²SCAN can choose the wrong magnetic order, or give one to a crystal that really has none."], "caution": "The crystal's structure or ground state is in some doubt; see the notes after the results.", "structure": {"cell": {"a": 4.924, "b": 9.637, "c": 5.545, "beta": 105.11}, "sites": [["Ce", "2e", 0.0347, 0.25, 0.3712], ["P", "2e", 0.2895, 0.25, 0.9264], ["P", "4f", 0.2937, 0.5402, 0.3914], ["P", "4f", 0.3803, 0.5905, 0.0377]], "relaxed_in": "r²SCAN", "starting_structure": "a measured one from the Crystallography Open Database"}, "values": {"is_altermagnet": false, "largest_spin_moment_within_a_sphere_μB": 0.95}, "ground_state": {"method": "r²SCAN", "program": "dft", "energy_above_hull_meV_per_atom": 0, "magnetic_order": "antiferromagnetic", "kind_of_order_is_decided_in_this_method": false}, "notes_on_the_results": {"notes": ["In the calculated order, spins are opposed in all of the Ce–Ce pairs at 4.92 Å and in half at 5.06 Å. The real crystal's pattern can be another.", "It isn't an altermagnet, since a translation takes one spin's atoms to the other's, which makes the two spins' bands the same at every k-point. None of the orders that were searched is one.", "The remaining notes are on the crystal's structure and ground state.", "The magnetic order is undecided, since the lowest states are too close to rank with confidence."]}}